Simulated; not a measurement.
{"material": "amorphous As₂₅Sb₁₄Se₆₁", "nominal_atomic_percent": {"As": 25.0, "Sb": 14.0, "Se": 61.0}, "how_its_cells_were_made": "A learned potential (a NEP) cooled 6 melts of about 100 atoms (starting temperature 1200 K) at 0.7 K/ps, under 0.3 GPa, and another, PET-MAD, annealed them. VASP, in r²SCAN+rVV10 without spin, then relaxed each glass's atoms and volume at 0 K. The melts were cooled under a load, which was chosen to bring six trial glasses near their measured densities. So fast a quench leaves more disorder than a real glass has, and the composition may really crystallise or unmix.", "cell": "Number 6 of 6. One cell's values scatter about the glass's.", "atoms_in_the_cell": {"As": 26, "Sb": 14, "Se": 62}, "structure": {"method": "A learned potential's quench, last relaxed in r²SCAN+rVV10 by our DFT code.", "cubic_cell_side_angstrom": 14.469, "positions_angstrom": {"As": [[11.34, 3.92, 9.67], [8.68, 1.4, 10.15], [6.24, 10.93, 3.68], [10.7, 3.4, 2.25], [7.08, 3.8, 1.35], [0.2, 7.28, 13.83], [11.89, 10.1, 0.6], [0.27, 4.31, 1.14], [5.55, 3.42, 9.44], [0.3, 8.49, 10.49], [6.1, 5.77, 12.23], [3.84, 5.49, 0.84], [7.95, 7.6, 5.78], [3.27, 7.26, 7.58], [13.16, 0.03, 4.76], [9.32, 6.58, 0.33], [11.1, 9.65, 9.32], [10.03, 8.44, 2.91], [3.95, 13.34, 8.91], [1.35, 12.01, 5.99], [2.99, 6.5, 11.21], [8.49, 5.88, 8.64], [4.17, 3.76, 7.34], [4.26, 7.67, 4.2], [0.69, 7.39, 3.51], [10.24, 4.92, 13.23]], "Sb": [[6.78, 12.64, 11.06], [9.37, 1.41, 5.1], [2.85, 11.17, 11.53], [11.98, 3.43, 5.91], [8.02, 13.95, 0.8], [13.82, 1.82, 11.39], [14.4, 12.82, 14.15], [9.27, 11.88, 5.03], [11.76, 13.23, 9.63], [4.94, 0.84, 0.13], [2.99, 12.34, 2.7], [14.3, 6.54, 6.61], [2.83, 1.05, 5.42], [7.44, 9.6, 13.73]], "Se": [[13.45, 9.2, 8.63], [6.25, 1.71, 2.26], [10.87, 6.2, 9.08], [0.89, 1.35, 13.47], [0.41, 12.09, 11.68], [4.85, 4.12, 13.54], [4.07, 8.12, 9.74], [5.19, 5.9, 6.94], [2.29, 8.1, 13.0], [6.66, 10.06, 11.31], [10.98, 11.28, 7.61], [5.67, 12.85, 0.69], [8.34, 11.29, 2.54], [0.62, 11.83, 3.68], [7.13, 1.01, 13.22], [11.32, 0.14, 6.34], [10.51, 1.01, 2.79], [0.03, 8.8, 5.38], [13.22, 3.45, 8.21], [3.62, 13.08, 6.01], [5.98, 7.38, 13.99], [4.02, 9.11, 6.19], [2.65, 8.5, 2.61], [9.95, 2.88, 0.04], [7.68, 13.95, 5.22], [2.5, 11.41, 8.96], [11.86, 0.27, 11.95], [6.51, 1.26, 9.01], [14.26, 10.43, 0.69], [8.53, 5.23, 6.35], [11.35, 11.17, 11.16], [13.89, 2.34, 4.56], [11.19, 12.42, 0.41], [1.78, 5.76, 4.93], [9.23, 13.75, 9.1], [12.46, 5.76, 4.97], [13.99, 2.05, 0.79], [9.56, 2.87, 8.42], [11.86, 9.96, 2.99], [8.28, 4.71, 11.85], [2.52, 3.68, 1.74], [4.23, 13.48, 11.5], [5.14, 2.34, 5.69], [7.21, 10.56, 5.91], [9.27, 12.37, 13.49], [6.09, 8.67, 2.9], [8.06, 8.23, 8.09], [0.01, 13.88, 6.72], [13.09, 7.99, 12.12], [1.96, 2.16, 8.95], [0.47, 4.92, 13.29], [11.34, 6.68, 1.64], [2.73, 0.46, 2.87], [8.62, 4.29, 3.17], [6.05, 12.2, 8.6], [3.45, 3.04, 10.6], [5.5, 5.2, 2.59], [0.93, 6.14, 10.05], [9.58, 8.29, 13.09], [1.08, 0.31, 10.15], [2.47, 12.55, 0.17], [10.18, 8.37, 5.28]]}}, "density": {"method": "The volume that VASP's r²SCAN+rVV10 gave after the learned potential's quench.", "known_error": "It was about 4% under the measured density in 32 chalcogenide glasses and films.", "g_per_cm3": 4.69}, "thermal_conductivity": {"method": "Calculated by the harmonic theory of Allen and Feldman, in r²SCAN+rVV10 without spin, by our plane-wave PAW DFT code. That relaxed the cell's atoms again at its volume, to 0.003 eV/Å, and found its force constants by perturbation theory, at 300 eV and Γ. They were interpolated to 4×4×4 wavevectors, with the long-ranged forces of the Born charges. A mode's diffusivity sums its couplings to the others by the heat flux, and we gave that sum's delta function a Gaussian's standard deviation of 0.35 meV, which is four spacings of the lower half of the modes. The modes have Bose–Einstein statistics, and the structure is frozen at every temperature. Anharmonicity, the long free paths of sound waves, any electrons' heat and a film's interfaces are left out.", "known_error": "It usually reads low, and it failed its check on changes. For about 35 chalcogenide glasses and films at room temperature, it gave a median of about 0.75 of the measured value, and 0.6 to 1.15 for eight in ten. Most bulk selenides read about 0.7, as did Ge₂Sb₂Te₅, the best-measured film, while one laboratory's films and two Te-rich glasses mostly read high. It followed the changes among bulk Ge–Ga–Se glasses, but among like tellurides it did worse than assuming none. Other temperatures are unchecked, and many such glasses soften or crystallise below 600 K.", "cautions": ["Some of these results are doubtful; see the notes after them."], "at_300_k_w_per_m_k": 0.153, "along_x_y_and_z_at_300_k_w_per_m_k": [0.157, 0.17, 0.133], "by_temperature_w_per_m_k": {"100 K": 0.138, "150 K": 0.146, "200 K": 0.15, "250 K": 0.152, "300 K": 0.153, "400 K": 0.154, "500 K": 0.155, "600 K": 0.155}, "notes_on_the_results": {"cautions": ["In this cell, some interpolated modes away from Γ are imaginary, and are left out."]}}, "run_times": ["r²SCAN+rVV10 relaxation, perturbation theory with a field and Allen–Feldman sums in our DFT code (102 atoms): 1,109 s on 16 vCPUs (AMD EPYC)."]}